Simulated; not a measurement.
{"formula": "Li4PdSnO6", "space_group": "C2", "property": "orbital make-up of the electronic states", "method": {"name": "r²SCAN, with Löwdin's projections of the states", "program": "our DFT code", "known_error": "In our tests on 61 crystals, our DFT code and VASP agreed within 0.05 eV on a centre and 1 point on a share nine times in ten, but another choice of orbitals often changes a share by 10 to 60% of itself, and typically moves a centre by 0.1 eV, or by 0.3 for an early metal's d and 0.7 for a metal's p."}, "notes": ["Our DFT code projects the states on free atoms' orbitals, made orthogonal by Löwdin's method, and our own script averages over energy, so counts and shares are approximate.", "A shell's centre is the mean energy of the middle 80% of its filled states, over all its element's atoms, and its marks are the means around their 10% and 90% points. Its count includes its share of the bonds, so a formally empty shell has one too.", "What a shell has below the lowest energy that is counted, as in the 2s bands of N, O and F, is left out, so its count can be short.", "Energies are from the valence-band top, and states are counted down to −12 eV, or −17 for Sn 5s. A shell may have gaps between its marks, so its centre is a mean and needn't be a level. Weight in a distant band can pull a mark far out, and the centre too.", "The shares of the highest filled and the lowest empty state are means over any states that are degenerate with them. Those within 0.3 eV can differ, since a flatter band nearby can outweigh that state.", "The rest of the states lies in shells that aren't named, such as most elements' outer s, or in no orbital, as between the atoms. Most metals' empty p shells aren't projected on, so their neighbours' counts and shares take in part of that weight.", "These states are calculated without spin–orbit coupling, which would split Sn 5p.", "The remaining notes are on the crystal's structure and ground state.", "The gap of an oxide of Zn, Cd, In or tetravalent Sn in r²SCAN is often half the real one."], "values": {"filled_shells": {"Pd 4d": {"electrons_per_atom": 7.9, "centre_eV": -3.42, "lower_mark_eV": -5.5, "upper_mark_eV": -0.3}, "Sn 5s": {"electrons_per_atom": 0.7, "centre_eV": -6.06, "lower_mark_eV": -6.7, "upper_mark_eV": -2.9}, "Sn 5p": {"electrons_per_atom": 0.9, "centre_eV": -3.98, "lower_mark_eV": -5.4, "upper_mark_eV": -1.6}, "O 2p": {"electrons_per_atom": 5.1, "centre_eV": -2.36, "lower_mark_eV": -5.1, "upper_mark_eV": -0.6}}, "shares_within_0.3_eV_of_the_valence_band_top_percent": {"O 2p": 66, "Pd 4d": 30, "Sn 5p": 1, "the rest": 3}, "shares_within_0.3_eV_of_the_conduction_band_bottom_percent": {"O 2p": 47, "Pd 4d": 42, "Sn 5p": 2, "the rest": 9}, "shares_of_the_highest_filled_state_percent": {"O 2p": 69, "Pd 4d": 28, "the rest": 2}, "shares_of_the_lowest_empty_state_percent": {"O 2p": 44, "Pd 4d": 44, "Sn 5p": 2, "the rest": 10}}, "structure": {"cell": {"a": 5.19, "b": 9.042, "c": 5.132, "beta": 109.05}, "sites": [["Li", "2a", 0, 0, 0], ["Li", "2a", 0, 0.3082, 0], ["Li", "2a", 0, 0.6288, 0], ["Li", "2b", 0, 0.4755, 0.5], ["Pd", "2b", 0, 0.1427, 0.5], ["Sn", "2b", 0, 0.8102, 0.5], ["O", "4c", 0.2275, 0.9797, 0.7379], ["O", "4c", 0.2444, 0.149, 0.2659], ["O", "4c", 0.2432, 0.2983, 0.7339]], "relaxed_in": "r²SCAN", "starting_structure": "a calculated one from the Open Quantum Materials Database"}, "ground_state": {"method": "r²SCAN", "program": "our DFT code", "energy_above_hull_meV_per_atom": 0, "magnetic_order": "none"}, "run_times": {"this_property": ["Our DFT code, r²SCAN single point with density of states (12 atoms, 180 k-points, 2,028-point k-mesh for the density of states): 47 s on 16 vCPUs (Intel Xeon)."]}}